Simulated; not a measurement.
{"material": "an amorphous solid of 81.5% SiO₂, 18.5% Na₂O by moles", "nominal_atomic_percent": {"Na": 12.33, "O": 60.5, "Si": 27.17}, "how_its_cells_were_made": "The learned potential PET-MAD-S 1.6 cooled 6 melts of about 98 atoms (starting temperature 3900 to 4300 K) at 86 to 95 K/ps, with its pressure corrected to DFT's, to 45% of their starting temperature, and then to 300 K in a few ps. VASP, in r²SCAN+rVV10 without spin, then relaxed each glass's atoms and volume at 0 K. Springs kept the hot anions from pairing. So fast a quench leaves more disorder than a real glass has, and the composition may really crystallise or unmix.", "cell": "Number 4 of 6. One cell's values scatter about the glass's.", "atoms_in_the_cell": {"Na": 12, "O": 58, "Si": 26}, "structure": {"method": "A learned potential's quench, last relaxed in r²SCAN+rVV10 by our DFT code.", "cubic_cell_side_angstrom": 11.107, "positions_angstrom": {"Na": [[0.38, 1.06, 7.63], [8.7, 1.4, 5.68], [0.1, 7.16, 7.42], [3.56, 6.82, 11.1], [0.43, 3.02, 3.53], [0.24, 8.05, 10.28], [10.49, 4.44, 8.76], [9.04, 6.84, 1.64], [6.43, 5.3, 10.29], [5.64, 5.32, 1.76], [4.51, 2.42, 1.96], [0.12, 1.89, 0.03]], "O": [[3.31, 6.48, 2.84], [3.54, 1.92, 10.45], [9.25, 2.65, 1.22], [8.25, 3.54, 10.08], [3.64, 8.71, 7.51], [9.72, 11.1, 6.99], [9.62, 1.97, 3.8], [5.69, 7.34, 0.23], [8.48, 7.38, 3.89], [6.45, 9.75, 10.29], [2.06, 10.68, 6.82], [7.52, 4.96, 4.07], [1.1, 1.58, 1.92], [10.41, 4.68, 0.23], [4.3, 4.31, 0.3], [2.92, 3.9, 6.35], [1.74, 9.07, 4.78], [5.34, 0.61, 8.99], [7.26, 10.34, 7.77], [5.89, 6.91, 3.38], [4.25, 8.89, 2.92], [10.32, 9.16, 3.98], [7.86, 2.43, 7.75], [6.88, 2.92, 5.46], [2.4, 6.46, 6.84], [0.81, 7.34, 3.02], [8.85, 8.75, 6.19], [4.13, 7.5, 5.2], [7.2, 2.58, 2.87], [8.24, 7.86, 10.8], [1.39, 6.41, 0.01], [7.87, 5.06, 1.04], [0.38, 4.8, 6.84], [9.84, 6.53, 9.12], [7.8, 9.92, 4.09], [8.27, 0.39, 2.03], [1.15, 8.81, 8.51], [3.32, 4.13, 8.95], [5.81, 11.04, 2.92], [1.17, 4.89, 2.13], [1.58, 0.53, 4.34], [7.14, 4.89, 7.37], [3.93, 10.6, 4.86], [3.17, 1.75, 7.9], [10.2, 2.11, 9.14], [5.1, 3.92, 3.57], [7.84, 0.86, 9.8], [4.96, 6.45, 7.5], [1.67, 3.72, 10.92], [7.27, 7.21, 8.48], [1.1, 9.95, 2.37], [5.26, 3.17, 7.49], [6.85, 6.94, 5.81], [7.17, 9.12, 1.64], [9.25, 9.03, 8.72], [3.33, 0.24, 2.4], [1.66, 5.3, 4.57], [2.94, 10.65, 9.26]], "Si": [[8.82, 9.9, 7.41], [2.39, 9.63, 8.08], [6.77, 3.35, 7.01], [4.36, 10.46, 3.29], [7.17, 6.5, 4.3], [6.77, 8.48, 0.17], [0.89, 5.01, 0.5], [3.66, 3.28, 7.62], [4.38, 7.44, 3.62], [6.57, 3.6, 3.98], [8.69, 7.58, 9.24], [1.77, 6.01, 3.14], [6.74, 10.91, 9.21], [8.66, 1.91, 2.57], [8.87, 8.82, 4.59], [8.62, 2.17, 9.2], [2.34, 10.52, 5.26], [3.25, 3.56, 10.49], [3.77, 7.29, 6.77], [3.78, 0.92, 9.18], [1.69, 0.37, 2.67], [0.72, 8.88, 3.52], [1.77, 5.07, 6.2], [6.57, 6.4, 7.29], [8.89, 4.03, 0.43], [7.28, 10.39, 2.62]]}}, "density": {"method": "The volume that VASP's r²SCAN+rVV10 gave after the learned potential's quench.", "known_error": "It was 4% from the measured density (root mean square) in 45 oxide glasses and dense films.", "g_per_cm3": 2.34}, "thermal_conductivity": {"method": "Calculated by the harmonic theory of Allen and Feldman, in r²SCAN+rVV10 without spin, by our plane-wave PAW DFT code. That relaxed the cell's atoms again at its volume, to 0.003 eV/Å, and found its force constants by perturbation theory, at 500 eV and Γ. They were interpolated to 4×4×4 wavevectors, with the long-ranged forces of the Born charges. A mode's diffusivity sums its couplings to the others by the heat flux, and we gave that sum's delta function a Gaussian's standard deviation of 1.4 meV, which is four spacings of the lower half of the modes. The modes have Bose–Einstein statistics, and the structure is frozen at every temperature. Anharmonicity, the long free paths of sound waves, any electrons' heat and a film's interfaces are left out.", "known_error": "It usually reads low, and it failed its check on films. For about 55 bulk oxide glasses at room temperature, it gave a median 0.8 of the measured value, and 0.65 to 1.1 for eight in ten. About a quarter of those were measured as diffusivities, which we multiplied by our own heat capacities. For 19 oxide and nitride films the median was 0.8 too, but that range was 0.5 to 1.6, and it predicted the changes between one laboratory's films no better than assuming none. In–Zn and In–Ga–Zn oxides read 0.45 to 0.75, and no oxide of Hf or Zr could be checked. Other temperatures are nearly unchecked, and the cold values can be much lower still, as Si₃N₄'s was at 100 K.", "at_300_k_w_per_m_k": 0.805, "along_x_y_and_z_at_300_k_w_per_m_k": [0.851, 0.778, 0.788], "by_temperature_w_per_m_k": {"100 K": 0.427, "150 K": 0.575, "200 K": 0.677, "250 K": 0.75, "300 K": 0.805, "400 K": 0.883, "500 K": 0.933, "600 K": 0.966}}, "dielectric_response": {"method": "Perturbation theory in r²SCAN+rVV10 by our DFT code, on a shifted 2×2×2 mesh, with the ions' part from the harmonic modes at Γ. One soft mode can dominate that part in a cell.", "known_error": "These weren't themselves checked against measurements. In 356 oxide cells both constants were a median 2% above those of a method in VASP, whose static constant erred by about 25% against measured oxides. That one was 1.6 to 1.8 times too high for five of nine films with much La or Zr, and only 0.4 to 0.6 of the four highest measured constants, those of Nb₂O₅, SrTa₂O₆, LaLuO₃ and a bismuth borate.", "electronic_dielectric_constant": 2.21, "static_dielectric_constant": 5.75, "mean_born_charges_e": {"Na": 1.07, "O": -1.6, "Si": 3.07}}, "run_times": ["r²SCAN+rVV10 relaxation, perturbation theory with a field and Allen–Feldman sums in our DFT code (96 atoms): 454 s on 16 vCPUs (AMD EPYC)."]}